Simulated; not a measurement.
{"formula": "CuMg30CrO32", "space_group": "P4/mmm", "property": "orbital make-up of the electronic states", "method": {"name": "r²SCAN+U (U = 1 eV on Cr), with Löwdin's projections of the states", "program": "our DFT code", "known_error": "In our tests on eleven compounds of Cr to Ni, VASP's U, which acts on other orbitals than our DFT code's, gave the d states 1 to 9 points more of the valence edge, in one made the lowest empty state another band's, and moved the d states' centre up by up to 0.4 eV and the anion's p down by up to 0.6 in the five where those were compared, while another choice of orbitals often changes a share by 10 to 60% of itself."}, "notes": ["Our DFT code projects the states on free atoms' orbitals, made orthogonal by Löwdin's method, and our own script averages over energy, so counts and shares are approximate.", "A shell's centre is the mean energy of the middle 80% of its filled states, over all its element's atoms, and its marks are the means around their 10% and 90% points. Its count includes its share of the bonds, so a formally empty shell has one too.", "What a shell has below the lowest energy that is counted, as in the 2s bands of N, O and F, is left out, so its count can be short.", "Energies are from the valence-band top, and states are counted down to −12 eV. A shell may have gaps between its marks, so its centre is a mean and needn't be a level. Weight in a distant band can pull a mark far out, and the centre too.", "The U lowers the filled states of the shell that it acts on and raises the empty ones, so these figures depend on its size.", "The shares of the highest filled and the lowest empty state are means over any states that are degenerate with them. Those within 0.3 eV can differ, since a flatter band nearby can outweigh that state.", "The rest of the states lies in shells that aren't named, such as most elements' outer s, or in no orbital, as between the atoms. Most metals' empty p shells aren't projected on, so their neighbours' counts and shares take in part of that weight.", "The remaining notes are on the crystal's structure and ground state.", "r²SCAN binds monovalent Cu in oxides too weakly against divalent Cu and the metal, by about 0.1 eV for each Cu atom in our test against measurement. So it makes Cu₂O unstable against CuO and Cu, though the real one is stable.", "In our tests on oxides, the gap in r²SCAN with a U missed measured ones by 0.5 eV on average, and was about as often too wide as too narrow.", "r²SCAN+U can choose the wrong magnetic order, or give one to a crystal that really has none."], "caution": "The crystal's structure or ground state is in some doubt; see the notes after the results.", "structure": {"cell": {"a": 8.409, "c": 8.438}, "sites": [["Cu", "1a", 0, 0, 0], ["Mg", "1c", 0.5, 0.5, 0], ["Mg", "1d", 0.5, 0.5, 0.5], ["Mg", "2e", 0, 0.5, 0.5], ["Mg", "2f", 0, 0.5, 0], ["Mg", "4j", 0.2482, 0.2482, 0], ["Mg", "4k", 0.2507, 0.2507, 0.5], ["Mg", "8s", 0.2489, 0, 0.2455], ["Mg", "8t", 0.2497, 0.5, 0.2489], ["Cr", "1b", 0, 0, 0.5], ["O", "2g", 0, 0, 0.2664], ["O", "2h", 0.5, 0.5, 0.2514], ["O", "4i", 0, 0.5, 0.2537], ["O", "4l", 0.2609, 0, 0], ["O", "4m", 0.2437, 0, 0.5], ["O", "4n", 0.2513, 0.5, 0], ["O", "4o", 0.2489, 0.5, 0.5], ["O", "8r", 0.2494, 0.2494, 0.2506]], "relaxed_in": "r²SCAN+U (U = 1 eV on Cr)", "starting_structure": "a calculated one from the Alexandria database"}, "values": {"filled_shells": {"Cu 3d": {"electrons_per_atom": 9.9, "centre_eV": -0.87, "lower_mark_eV": -3.0, "upper_mark_eV": -0.1}, "Cr 3d": {"electrons_per_atom": 4.2, "centre_eV": -4.46, "lower_mark_eV": -7.7, "upper_mark_eV": -2.6}, "O 2p": {"electrons_per_atom": 5.5, "centre_eV": -5.31, "lower_mark_eV": -7.3, "upper_mark_eV": -4.0}}, "shares_within_0.3_eV_of_the_valence_band_top_percent": {"Cu 3d": 81, "O 2p": 16, "the rest": 3}, "shares_within_0.3_eV_of_the_conduction_band_bottom_percent": {"Cr 3d": 69, "O 2p": 22, "the rest": 9}, "shares_of_the_highest_filled_state_percent": {"Cu 3d": 81, "O 2p": 17, "the rest": 2}, "shares_of_the_lowest_empty_state_percent": {"Cr 3d": 69, "O 2p": 21, "the rest": 10}, "other_spins_edge_below_the_valence_band_top_eV": 0.03, "other_spins_edge_above_the_conduction_band_bottom_eV": 0.79, "top_and_bottom_have_opposite_spins": false}, "ground_state": {"method": "r²SCAN+U", "program": "our DFT code", "energy_above_hull_meV_per_atom": 23, "magnetic_order": "ferromagnetic", "kind_of_order_is_decided_in_this_method": false}, "notes_on_the_results": {"notes": ["The remaining notes are on the crystal's structure and ground state.", "The magnetic order is undecided, since the lowest states are too close to rank with confidence. The spins lie 8.4 Å or more apart and hardly couple, so they would be paramagnetic at all but the lowest temperatures."]}, "run_times": {"this_property": ["Our DFT code, r²SCAN+U single point with density of states (64 atoms, 3×3×3 k-mesh, 7×7×7 k-mesh for the density of states, spin-polarised): 2.9 min on 16 vCPUs (Intel Xeon)."]}}